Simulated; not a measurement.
{"formula": "ScGe2TaO8", "space_group": "I-4m2", "property": "large polarons", "method": {"name": "r²SCAN, by Fröhlich's model and Feynman's solution of it, from the band masses, the Born charges and the vibrations at Γ", "program": "dft", "known_error": "In our tests on six simple semiconductors and halides, the electrons' coupling lay within 20% of the value that follows from measurements in five (listed by Devreese, arXiv:cond-mat/0004497) and was half of it in CuCl (whose measured phonon we took from memory), and holes, edges of d or f bands and compounds of Pb, Bi or Po weren't tested."}, "notes": ["Spin–orbit coupling is left out. Where an edge is made of the levels of Ta, other than s levels, it can change that carrier's mass severalfold, and the other values change with the mass.", "Masses are in electron masses, at the polar phonons' energy from each band edge, and α is the Fröhlich coupling. The model leaves out short-range forces, which can trap a carrier whatever its α.", "Here k is in the reciprocal vectors of the cell that is given.", "The remaining notes are on the crystal's structure and ground state.", "In a wide-gap oxide of Ti, V, Nb, Ta, Mo or W, the gap in r²SCAN is typically 0 to 15% below the measured edge of absorption, by our tests."], "caution": "Some of these results are doubtful; see the notes after them.", "values": {"electron_frohlich_coupling": 3.08, "electron_polaron_binding_meV": 237, "electron_polaron_mass_m_e": 3.4, "hole_frohlich_coupling": 4.43, "hole_polaron_binding_meV": 347, "hole_polaron_mass_m_e": null, "mean_longitudinal_polar_phonon_meV": 74}, "structure": {"cell": {"a": 6.572, "c": 6.209}, "sites": [["Sc", "2a", 0, 0, 0], ["Ge", "2b", 0, 0, 0.5], ["Ge", "2c", 0, 0.5, 0.25], ["Ta", "2d", 0, 0.5, 0.75], ["O", "8i", 0.1965, 0, 0.3125], ["O", "8i", 0.3163, 0, 0.9526]], "relaxed_in": "r²SCAN", "starting_structure": "a calculated one from the Alexandria database"}, "ground_state": {"method": "r²SCAN", "program": "dft", "energy_above_hull_meV_per_atom": 76, "magnetic_order": "none"}, "notes_on_the_results": {"notes": ["ε∞ is 4.36 and ε₀ is 16.2, and 1/ε∞ − 1/ε₀, as a mean over directions, is 0.168. The longitudinal polar modes that screen most lie between 45 and 112 meV.", "Electrons, at the zone-boundary point k = (0.5, 0.5, 0): the conductivity mass is 1.6, and α uses ⟨√m⟩² = 1.8. Summed over the polar modes, α is 3.08, and with a mean phonon of 74 meV the length √(ħ/2mω) is 5.4 Å. The polaron is bound by 237 meV, and its mass is 3.4. With the band's anisotropy, the coupling is taken to add to the polaron's mass as α = 3.41 would in a round band. By direction and band, the masses run from about 0.95 to 3.1 or more, so one mass stands for them only roughly. So heavy a carrier, with so short a length, may really be a small polaron, which this model doesn't describe.", "Holes, at Γ: the conductivity mass is 3.2, and α uses ⟨√m⟩² = 3.7. Summed over the polar modes, α is 4.43, and with a mean phonon of 73 meV the length √(ħ/2mω) is 3.7 Å. The polaron is bound by 347 meV, and its mass is 19. With the band's anisotropy, the coupling is taken to add to the polaron's mass as α = 5.76 would in a round band. By direction and band, the masses run from about 1.9 to 12 or more, so one mass stands for them only roughly. The polaron's mass counts as no value, since at so strong a coupling it rises steeply with any error in α, and the carrier may trap itself. Another valley at the zone-boundary point k = (0.5, 0, 0.5), 0.08 eV further from the gap, is left out."]}, "run_times": {"this_property": ["r²SCAN DFPT Γ-point phonons, permittivity and Born charges with their ground state (12 atoms, 4×4×4 k-mesh, further k-points of its own for the field's response): 39 s on 16 vCPUs (Intel Xeon).", "r²SCAN single point with band energies, 7 runs (12 atoms, 4×4×4 k-mesh): from 8 s (bands at 4 k-points) to 15 s (bands at 49 k-points) on 4 vCPUs (Intel Xeon), summing to 76 s.", "Together these used 15 vCPU-minutes."]}}